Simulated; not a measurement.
{"formula": "CaCoTeO6", "space_group": "C2", "property": "dielectric response", "method": {"name": "r²SCAN+U (U = 2.3 eV on Co) finite displacements for the vibrations and the Born charges, by forces and Berry phases, and HSE06 perturbation theory for the electronic permittivity, at 0 K, in its magnetic order", "program": "dft", "known_error": "In our tests of this method on magnetic insulators in which HSE06 gave a value, most of them with a U, the electronic permittivity was typically 5% from the measured one (12 crystals, whose mean errors reached 10%), and the static one typically 7% (15, many measured at room temperature, whose mean errors reached 21%)."}, "notes": ["Perturbation theory here doesn't take r²SCAN with spin, so the electronic permittivity is HSE06's, on the same structure.", "The indices and the reflectance, at normal incidence, hold well below the gap and above the vibrations, and the polarisability is by Clausius and Mossotti's relation. A single permittivity is a mean over directions, and the single index and the reflectance follow from the mean electronic permittivity. The principal indices are listed lowest first, and the birefringence is their spread.", "Tensors have x along a and y in the plane of a and b, and a Born tensor is that of the atom at its site's listed position, with a row for each direction of the field. An element's sites are numbered in the structure's order.", "The listed frequencies are harmonic, at Γ and transverse, with each degenerate set given once. Stability away from Γ wasn't calculated.", "The static permittivity is for a cell that keeps its shape, so it leaves out any part from a piezoelectric strain.", "The values leave out spin–orbit coupling.", "The remaining notes are on the crystal's structure and ground state.", "The crystal's structure is within 0.1 Å of space group P312.", "In our tests on oxides, the gap in r²SCAN with a U missed measured ones by 0.5 eV on average, and was about as often too wide as too narrow.", "r²SCAN+U can choose the wrong magnetic order, or give one to a crystal that really has none.", "With a U, an order of the d orbitals can distort a crystal far more than it really does."], "caution": "The crystal's structure or ground state is in some doubt; see the notes after the results.", "structure": {"cell": {"a": 5.028, "b": 8.603, "c": 5.085, "beta": 90.57}, "sites": [["Ca", "2a", 0, 0, 0], ["Co", "2b", 0, 0.6699, 0.5], ["Te", "2b", 0, 0.331, 0.5], ["O", "4c", 0.129, 0.5019, 0.7071], ["O", "4c", 0.1795, 0.8087, 0.7086], ["O", "4c", 0.1908, 0.1835, 0.7113]], "relaxed_in": "r²SCAN+U (U = 2.3 eV on Co)", "starting_structure": "a guess, made by putting other elements into a structure that a learned potential had relaxed, and scaling its cell"}, "values": {"static_permittivity": 10.5, "electronic_permittivity": 4.34, "ionic_permittivity": 6.18, "refractive_index": 2.08, "principal_refractive_indices": [1.777, 2.212, 2.226], "birefringence": 0.45, "reflectance_below_the_gap": 0.123, "electronic_polarisability_Å3_per_formula_unit": 13.8, "static_permittivity_tensor": [[12.7, 0, 0.46], [0, 11.6, 0], [0.46, 0, 7.21]], "electronic_permittivity_tensor": [[4.88, 0, 0.12], [0, 4.96, 0], [0.12, 0, 3.17]], "born_charges_e": [{"site": "Ca", "mean": 2.81, "tensor": [[2.45, 0, 0.16], [0, 2.57, 0], [0, 0, 3.41]]}, {"site": "Co", "mean": 2.8, "tensor": [[3.37, 0, 0.49], [0, 3.5, 0], [0.26, 0, 1.54]]}, {"site": "Te", "mean": 4.89, "tensor": [[6.48, 0, -0.43], [0, 5.98, 0], [0.25, 0, 2.2]]}, {"site": "O1", "mean": -1.7, "tensor": [[-1.48, 0.42, -0.38], [0.11, -2.46, 0.21], [-0.5, 0.14, -1.17]]}, {"site": "O2", "mean": -1.84, "tensor": [[-2.21, -0.58, -0.22], [-1.08, -2.12, -0.65], [-0.06, -0.55, -1.19]]}, {"site": "O3", "mean": -1.71, "tensor": [[-2.47, 0.44, 0.48], [0.1, -1.45, 0.22], [0.3, 0.35, -1.21]]}], "infrared_active_frequencies_cm-1": [186, 189, 189, 222, 235, 240, 304, 321, 330, 339, 384, 390, 493, 508, 521, 539, 579, 597, 613, 625, 659, 700, 708, 713], "permittivity_that_each_adds": [0.55, 0.72, 0.6, 0.6, 0.16, 0.09, 0.23, 0.53, 0.0, 0.43, 0.01, 0.07, 0.62, 0.73, 0.34, 0.05, 0.02, 0.1, 0.01, 0.06, 0.2, 0.03, 0.0, 0.04], "other_optical_frequencies_cm-1": [], "highest_polar_longitudinal_frequency_cm-1": 744}, "ground_state": {"method": "r²SCAN+U", "program": "dft", "energy_above_hull_meV_per_atom": 7, "magnetic_order": "ferromagnetic", "kind_of_order_is_decided_in_this_method": false}, "notes_on_the_results": {"notes": ["Of the 6.18 that the ions add to the mean permittivity, 0.73 comes from the vibration at 508 cm⁻¹ (kinetic energy 80% O and 20% Co), 0.72 from that at 189 cm⁻¹ (86% Ca) and 0.62 from that at 493 cm⁻¹ (76% O and 23% Co). The lowest vibration that adds 0.1 or more is at 186 cm⁻¹ (38% Ca, 37% O, 15% Co and 11% Te), and adds 0.55. The polar vibrations' mean frequency, weighted by what each adds and taken over inverse squares, is 263 cm⁻¹.", "The lowest optical vibration's kinetic energy is 38% Ca, 37% O, 15% Co and 11% Te, and the highest one's 94% O.", "For comparison, the crystal was relaxed again and calculated wholly in PBEsol, with a U of 3.32 eV on Co. Its volume there is 0.3% smaller. Its gap on the k-mesh is then 1.03 eV. That gives a mean electronic permittivity of 5.45 and a static one of 12.3, with the lowest vibration at 176 cm⁻¹. That relaxation, and any run in PBEsol with phonons or Berry phases, count in this record's times, but not in its values.", "The remaining notes are on the crystal's structure and ground state.", "The crystal's relaxation began in space group P312 with 9 atoms in the primitive cell, and didn't keep that symmetry.", "The magnetic order is undecided, since the lowest states are too close to rank with confidence.", "The gap depends on the order: in r²SCAN+U and on the same k-points, another state, with opposed spins and no net moment, has a gap that is 0.07 eV wider."]}, "run_times": {"this_property": ["r²SCAN+U finite-difference Γ-point phonons with their ground state (9 atoms, 128 k-points, spin-polarised): 2.0 min on 16 vCPUs (AMD EPYC).", "r²SCAN+U single point with Berry-phase polarisation (9 atoms, 6×6×6 k-mesh, spin-polarised): 16 s on 4 vCPUs (AMD EPYC).", "r²SCAN+U single point with Berry-phase polarisation, 27 runs (9 atoms, 6×6×6 k-mesh, spin-polarised): 9 to 21 s each on 16 vCPUs, summing to 7.0 min.", "HSE06 single point (9 atoms, 36 k-points, spin-polarised): 60 s on 16 vCPUs (Intel Xeon).", "HSE06 DFPT permittivity and Born charges with their ground state (9 atoms, 36 k-points, further k-points of its own for the field's response, spin-polarised): 1.9 min on 16 vCPUs (AMD EPYC).", "PBEsol+U single point, 4 runs (9 atoms, spin-polarised): from 7 s (45 k-points, light settings) to 13 s (96 k-points) on 4 vCPUs (AMD EPYC), summing to 42 s.", "PBEsol+U search for the lowest filling of the orbitals, 2 runs (9 atoms, 3×3×3 k-mesh, spin-polarised, light settings): 7 to 24 s each on 4 vCPUs (AMD EPYC).", "PBEsol+U relaxation (9 atoms, 96 k-points, spin-polarised, 10 steps): 48 s on 4 vCPUs (AMD EPYC).", "PBEsol+U relaxation (9 atoms, 360 k-points, spin-polarised, 2 steps): 13 s on 16 vCPUs (AMD EPYC).", "PBEsol+U single point with band energies (9 atoms, 360 k-points, bands at 152 k-points, spin-polarised): 21 s on 16 vCPUs (AMD EPYC).", "PBEsol+U single point with band energies (9 atoms, 360 k-points, bands at 26 k-points, spin-polarised): 29 s on 4 vCPUs (AMD EPYC).", "PBEsol+U DFPT Γ-point phonons, permittivity and Born charges with their ground state (9 atoms, 192 k-points, further k-points of its own for the field's response, spin-polarised): 66 s on 16 vCPUs (AMD EPYC).", "Together these used 3.8 vCPU-hours."]}}